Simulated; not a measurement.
{"material": "amorphous Ta₀.₇Lu₀.₃O₂.₂ on 4H-SiC", "family": "amorphous insulators on GaN and silicon carbide", "design": {"channel": "4H-SiC", "host": "Ta", "guest": "Lu", "share": 0.3, "nitrogen": 0}, "what": "one cell of amorphous Ta₀.₇Lu₀.₃O₂.₂", "formula": "Lu9Ta21O66", "method": "Quenched from the melt with the learned potential PET-MAD, which also gave the vibrations, and relaxed with its cell in r²SCAN (our DFT code). The gap with vibrations is from one snapshot, so its difference from the gap at rest is noisy. A gap is at Γ. It passes over one filled level for every 20 anions, and up to as many empty ones that are spread over fewer than ten atoms. The optical permittivity is from r²SCAN in VASP.", "check_against_measurements": {"summary": "Barriers for holes were compared with 18 photoemission values from three groups, mostly of simple oxides on GaN. A change of insulator within one group's values was 0.63 eV off, against 1.03 eV for predicting no change, but among the metal oxides alone it was hardly better than predicting no change. Barriers for electrons failed the same check (1.6 eV off, no better than no change), and oxynitrides, the interface's own dipole and the other properties are unchecked.", "properties": {"barrier for holes": {"bar": "missed, with an error in a change of 0.63 eV, where 0.5 was allowed and predicting no change gives 1.03", "least_change_taken_as_resolved": "0.65 eV"}}, "failed": {"barrier for electrons": "an error in a change of 1.63 eV, against a bar of 0.50 and 1.60 for predicting no change"}}, "known_limit": "Against 12 measured cases on GaN and SiC, ten of this method's conduction edges were within about 0.8 eV, as often high as low. MgO's was about 3 eV too low, and that of an oxide of Al and Ti 1.5 eV too high. So a change in the barrier for electrons between insulators was no better than predicting none.", "caveats": ["By our own rule, a cell is partly crystallised if its cations' strongest Bragg peak is over half a perfect crystal's. Glassy ones have 0.15 to 0.4 of it, and some lie between.", "The hybrid's gaps of these glasses can miss those of real films by about 2 eV either way. Silica's is 9.9 eV against a measured 8.9 (Afanas'ev and Stesmans, 2000), and MgO's barriers on GaN are 2.3 eV for holes and 0.1 for electrons, against a measured 1.2 and 2.8 (Supardan and colleagues, 2019)."], "quench_ps": 14.7, "partly_crystallised": false, "density_g_cm3": 7.861, "optical_permittivity_zz": 3.959, "gap_ev": {"r2scan": 3.959, "hse06": 5.06, "dielectric_dependent_pbe0": 5.851, "dielectric_dependent_pbe0_with_vibrations": 5.861}, "cations": {"Lu": {"anions_around": 7.0, "median_bond_angstrom": 2.274}, "Ta": {"anions_around": 5.619, "median_bond_angstrom": 1.957}}, "largest_force_left_ev_angstrom": 0.036, "structure_from_learned_potential": {"lattice_angstrom": [[11.011, 0.0, 0.0], [0.0, 11.011, 0.0], [0.0, 0.0, 11.011]], "sites_fractional": [["O", 0.0692, 0.3278, 0.1064], ["Ta", 0.5834, 0.7004, 0.4266], ["O", 0.0852, 0.9596, 0.2307], ["O", 0.1938, 0.8749, 0.6602], ["Ta", 0.0495, 0.423, 0.2655], ["Ta", 0.2346, 0.2595, 0.4518], ["O", 0.254, 0.8445, 0.103], ["O", 0.2183, 0.6166, 0.9902], ["O", 0.5859, 0.1946, 0.7974], ["O", 0.4957, 0.1985, 0.485], ["Ta", 0.9619, 0.397, 0.7054], ["O", 0.5068, 0.5251, 0.8094], ["Ta", 0.1321, 0.9659, 0.0387], ["O", 0.697, 0.4384, 0.0935], ["O", 0.2341, 0.0853, 0.096], ["Lu", 0.387, 0.523, 0.2909], ["Ta", 0.8755, 0.7488, 0.9106], ["O", 0.0041, 0.7515, 0.5204], ["Ta", 0.513, 0.0341, 0.7968], ["O", 0.7468, 0.6791, 0.5141], ["O", 0.3632, 0.3379, 0.6961], ["Lu", 0.2491, 0.2794, 0.1061], ["O", 0.8237, 0.8969, 0.2434], ["O", 0.4207, 0.04, 0.9357], ["O", 0.4965, 0.7156, 0.5739], ["O", 0.364, 0.0137, 0.7061], ["O", 0.8841, 0.2586, 0.6305], ["O", 0.8913, 0.147, 0.2331], ["O", 0.5277, 0.5233, 0.4506], ["O", 0.8346, 0.8915, 0.6403], ["Lu", 0.3654, 0.8632, 0.5633], ["O", 0.1808, 0.9346, 0.8783], ["O", 0.0273, 0.7974, 0.0365], ["O", 0.2347, 0.424, 0.2312], ["O", 0.0817, 0.3011, 0.3919], ["O", 0.8016, 0.1108, 0.7985], ["O", 0.3798, 0.7311, 0.8789], ["O", 0.6123, 0.3764, 0.6143], ["O", 0.4762, 0.9541, 0.1855], ["Ta", 0.563, 0.3493, 0.4291], ["Lu", 0.4182, 0.5214, 0.6278], ["Lu", 0.7354, 0.2658, 0.2064], ["O", 0.8244, 0.9028, 0.9331], ["O", 0.2593, 0.652, 0.5595], ["O", 0.1219, 0.3613, 0.646], ["Ta", 0.6456, 0.9363, 0.2087], ["O", 0.7122, 0.1287, 0.5789], ["Ta", 0.66, 0.6003, 0.1159], ["Ta", 0.8704, 0.054, 0.6269], ["O", 0.63, 0.7914, 0.1029], ["O", 0.2684, 0.5428, 0.7747], ["O", 0.2156, 0.6676, 0.2706], ["O", 0.0041, 0.7259, 0.798], ["O", 0.2815, 0.1752, 0.3156], ["O", 0.6552, 0.0871, 0.314], ["Ta", 0.1898, 0.0432, 0.7205], ["Lu", 0.9081, 0.4206, 0.0228], ["O", 0.6951, 0.0517, 0.0813], ["O", 0.4832, 0.5816, 0.0774], ["O", 0.2043, 0.187, 0.8286], ["Lu", 0.457, 0.8633, 0.0054], ["O", 0.0373, 0.4121, 0.8594], ["O", 0.7183, 0.3206, 0.3916], ["O", 0.586, 0.9007, 0.8601], ["O", 0.8227, 0.2456, 0.016], ["O", 0.0649, 0.549, 0.3884], ["Lu", 0.2961, 0.9752, 0.2729], ["O", 0.0255, 0.5642, 0.1405], ["O", 0.2096, 0.1342, 0.5685], ["O", 0.0177, 0.0563, 0.7132], ["O", 0.9884, 0.0574, 0.0071], ["O", 0.4514, 0.7083, 0.3232], ["O", 0.939, 0.0388, 0.4687], ["Ta", 0.7075, 0.2732, 0.705], ["O", 0.2233, 0.8511, 0.4131], ["Ta", 0.8642, 0.7125, 0.6238], ["O", 0.9266, 0.5444, 0.6361], ["Ta", 0.1472, 0.6973, 0.4426], ["O", 0.5063, 0.3616, 0.2675], ["O", 0.7785, 0.6985, 0.7789], ["O", 0.3155, 0.3913, 0.9528], ["O", 0.8146, 0.6279, 0.0209], ["Ta", 0.3926, 0.5601, 0.9206], ["Ta", 0.2328, 0.3551, 0.7909], ["Ta", 0.5736, 0.0439, 0.4708], ["Ta", 0.9371, 0.0075, 0.2993], ["O", 0.8866, 0.3953, 0.2286], ["Lu", 0.1954, 0.7342, 0.7934], ["O", 0.5561, 0.9607, 0.6191], ["O", 0.6751, 0.6157, 0.2787], ["O", 0.8006, 0.3831, 0.8012], ["O", 0.6271, 0.8715, 0.3854], ["Ta", 0.8244, 0.0835, 0.9664], ["O", 0.4182, 0.9872, 0.4259], ["Ta", 0.1414, 0.6876, 0.1166], ["O", 0.3376, 0.3993, 0.4624]]}, "structure_after_r2scan": {"lattice_angstrom": [[11.385, 0.1, -0.142], [0.1, 11.016, -0.431], [-0.142, -0.431, 10.85]], "sites_fractional": [["O", 0.0795, 0.2895, 0.0711], ["Ta", 0.5818, 0.6961, 0.4214], ["O", 0.0857, 0.989, 0.2422], ["O", 0.185, 0.8936, 0.6506], ["Ta", 0.0942, 0.3993, 0.2102], ["Ta", 0.2395, 0.2939, 0.4763], ["O", 0.2357, 0.8341, 0.1322], ["O", 0.2894, 0.5994, 0.0984], ["O", 0.5933, 0.2019, 0.8179], ["O", 0.51, 0.2049, 0.4833], ["Ta", 0.9488, 0.3856, 0.6901], ["O", 0.4687, 0.5482, 0.7932], ["Ta", 0.1148, 0.9465, 0.0547], ["O", 0.7247, 0.4359, 0.0811], ["O", 0.245, 0.0564, 0.1008], ["Lu", 0.3885, 0.495, 0.2503], ["Ta", 0.882, 0.7323, 0.9088], ["O", 0.0121, 0.7117, 0.5277], ["Ta", 0.5003, 0.0554, 0.808], ["O", 0.7463, 0.686, 0.5057], ["O", 0.3169, 0.3636, 0.6545], ["Lu", 0.267, 0.2335, 0.0264], ["O", 0.8197, 0.9066, 0.2359], ["O", 0.4079, 0.1125, 0.9469], ["O", 0.4936, 0.7312, 0.5682], ["O", 0.348, 0.0248, 0.7299], ["O", 0.8796, 0.2372, 0.6326], ["O", 0.8824, 0.1549, 0.2607], ["O", 0.5599, 0.5235, 0.4812], ["O", 0.8472, 0.8755, 0.6468], ["Lu", 0.3684, 0.8769, 0.5754], ["O", 0.1805, 0.9359, 0.8945], ["O", 0.0435, 0.7736, 0.0263], ["O", 0.2647, 0.3634, 0.1823], ["O", 0.1137, 0.3498, 0.3795], ["O", 0.7952, 0.0929, 0.8069], ["O", 0.34, 0.7421, 0.9035], ["O", 0.6236, 0.358, 0.6305], ["O", 0.4716, 0.9453, 0.1774], ["Ta", 0.5821, 0.3542, 0.4346], ["Lu", 0.4111, 0.5463, 0.6051], ["Lu", 0.763, 0.3013, 0.2172], ["O", 0.8247, 0.8852, 0.9341], ["O", 0.2565, 0.6678, 0.5798], ["O", 0.1023, 0.3611, 0.6249], ["Ta", 0.6397, 0.9295, 0.2011], ["O", 0.7141, 0.1104, 0.587], ["Ta", 0.6699, 0.5979, 0.1079], ["Ta", 0.8714, 0.0383, 0.6384], ["O", 0.6534, 0.7771, 0.105], ["O", 0.2251, 0.5592, 0.8108], ["O", 0.0608, 0.7509, 0.2869], ["O", 0.9988, 0.7154, 0.7831], ["O", 0.2824, 0.1732, 0.3632], ["O", 0.6505, 0.0743, 0.3239], ["Ta", 0.1782, 0.0627, 0.7141], ["Lu", 0.9064, 0.4123, 0.0051], ["O", 0.6863, 0.0406, 0.077], ["O", 0.5111, 0.5661, 0.0531], ["O", 0.1962, 0.2131, 0.8321], ["Lu", 0.3822, 0.9207, 0.0019], ["O", 0.0369, 0.4151, 0.8432], ["O", 0.7364, 0.33, 0.4099], ["O", 0.5342, 0.9185, 0.8841], ["O", 0.8314, 0.2317, 0.0258], ["O", 0.1935, 0.5771, 0.3111], ["Lu", 0.2912, 0.986, 0.2895], ["O", 0.0594, 0.5358, 0.0983], ["O", 0.1935, 0.1457, 0.5771], ["O", 0.012, 0.059, 0.7331], ["O", 0.9748, 0.0343, 0.0288], ["O", 0.448, 0.6711, 0.3231], ["O", 0.9364, 0.018, 0.4783], ["Ta", 0.711, 0.2585, 0.7196], ["O", 0.2402, 0.845, 0.4147], ["Ta", 0.8646, 0.6954, 0.6196], ["O", 0.8972, 0.518, 0.6121], ["Ta", 0.1514, 0.7083, 0.4376], ["O", 0.5429, 0.3624, 0.2662], ["O", 0.7823, 0.6811, 0.7733], ["O", 0.3212, 0.398, 0.9267], ["O", 0.8298, 0.6166, 0.0159], ["Ta", 0.379, 0.5749, 0.9299], ["Ta", 0.2094, 0.3847, 0.7843], ["Ta", 0.5728, 0.0472, 0.474], ["Ta", 0.9324, 0.0103, 0.3041], ["O", 0.9255, 0.3995, 0.2157], ["Lu", 0.1802, 0.75, 0.7742], ["O", 0.542, 0.9843, 0.6376], ["O", 0.6721, 0.6051, 0.2754], ["O", 0.8127, 0.375, 0.8123], ["O", 0.6184, 0.8606, 0.3762], ["Ta", 0.8159, 0.0684, 0.9775], ["O", 0.4218, 0.9845, 0.4343], ["Ta", 0.1447, 0.6804, 0.1494], ["O", 0.3547, 0.4146, 0.4382]]}, "run_times": ["r²SCAN and HSE06 on the channel's crystal in our DFT code (8 atoms): 8 s on 16 vCPUs (Intel Xeon).", "melt, quench and vibrations of the glass with PET-MAD, 6 runs (96 atoms): 981 to 3,598 s each on 4 vCPUs (AMD EPYC, Intel Xeon).", "r²SCAN relaxation of the glass in our DFT code, 6 runs (96 atoms): 207 to 634 s each on 16 vCPUs (AMD EPYC, Intel Xeon).", "levels of the glass in our DFT code, once with HSE06 and twice with dielectric-dependent PBE0, 6 runs (96 atoms): 291 to 834 s each on 16 vCPUs (AMD EPYC, Intel Xeon).", "melt and quench of the insulator on the channel with PET-MAD, 10 runs (276 atoms): 590 to 1,591 s each on 16 vCPUs (AMD EPYC, Intel Xeon).", "r²SCAN relaxation of the stack in our DFT code, 10 runs (372 atoms): 273 to 892 s each on 16 vCPUs (Intel Xeon)."]}